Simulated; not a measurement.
{"formula": "CaAuGa5", "space_group": "P4/mmm", "property": "orbital make-up of the electronic states", "method": {"name": "r²SCAN, with Löwdin's projections of the states", "program": "our DFT code", "known_error": "In our tests on 61 crystals, our DFT code and VASP agreed within 0.05 eV on a centre and 1 point on a share nine times in ten, but another choice of orbitals often changes a share by 10 to 60% of itself, and typically moves a centre by 0.1 eV, or by 0.3 for an early metal's d and 0.7 for a metal's p."}, "notes": ["Our DFT code projects the states on free atoms' orbitals, made orthogonal by Löwdin's method, and our own script averages over energy, so counts and shares are approximate.", "A shell's centre is the mean energy of the middle 80% of its filled states, over all its element's atoms, and its marks are the means around their 10% and 90% points. Its count includes its share of the bonds, so a formally empty shell has one too.", "Energies are from the Fermi level, and states are counted down to −12 eV, or −17 for Ga 4s and Ga 4p. A shell may have gaps between its marks, so its centre is a mean and needn't be a level. Weight in a distant band can pull a mark far out, and the centre too.", "Densities of states are of both spins, and are converged to about 5%, except beside narrow peaks and in dips. Those at the Fermi level are averaged over about 0.1 eV, so beside a steep edge they take in its tail.", "The rest of the states lies in shells that aren't named, such as most elements' outer s, or in no orbital, as between the atoms. Most metals' empty p shells aren't projected on, so their neighbours' counts and shares take in part of that weight.", "The empty d shell of Ca is projected on for the shares, and not for the counts.", "The d shell of Ca is wide enough to take in part of the neighbours' states, so its weight at the Fermi level can be too high.", "These states are calculated without spin–orbit coupling, which would split Au 5d."], "structure": {"cell": {"a": 4.45, "c": 6.867}, "sites": [["Ca", "1a", 0, 0, 0], ["Au", "1b", 0, 0, 0.5], ["Ga", "1c", 0.5, 0.5, 0], ["Ga", "4i", 0, 0.5, 0.2893]], "relaxed_in": "r²SCAN", "starting_structure": "a calculated one from the Alexandria database"}, "values": {"filled_shells": {"Au 5d": {"electrons_per_atom": 9.4, "centre_eV": -6.1, "lower_mark_eV": -7.4, "upper_mark_eV": -4.4}, "Ga 4s": {"electrons_per_atom": 1.3, "centre_eV": -6.1, "lower_mark_eV": -9.4, "upper_mark_eV": -1.7}, "Ga 4p": {"electrons_per_atom": 2.1, "centre_eV": -3.59, "lower_mark_eV": -8.2, "upper_mark_eV": -0.7}}, "states_at_the_fermi_level_per_eV_per_atom": 0.36, "mean_states_per_eV_per_atom_in_ranges_from_the_fermi_level": {"−1.5 to 0 eV": 0.32, "−0.3 to 0 eV": 0.31, "0 to 0.3 eV": 0.37, "0 to 1.5 eV": 0.35}, "shares_at_the_fermi_level_percent": {"Ga 4p": 61, "Ga 4s": 20, "Ca 3d": 10, "Au 5d": 4, "the rest": 5}, "states_at_the_fermi_level_per_eV_per_atom_of_its_element": {"Ca 3d": 0.26, "Au 5d": 0.11, "Ga 4s": 0.099, "Ga 4p": 0.3}}, "ground_state": {"method": "r²SCAN", "program": "our DFT code", "energy_above_hull_meV_per_atom": 142, "magnetic_order": "none"}, "notes_on_the_results": {"notes": ["Within 1.5 eV of the Fermi level the density of states, per eV and atom and averaged over about 0.1 eV, is highest (0.39) at the upper end of that range. Within 1.5 eV of the Fermi level it is lowest (0.28) at +0.90 eV."]}, "run_times": {"this_property": ["Our DFT code, r²SCAN single point with density of states, 2 runs (7 atoms, 320 k-points, 2,250-point k-mesh for the density of states): 42 to 43 s each on 4 vCPUs (Intel Xeon).", "Of these, the runs added for the analysis of the shells (methods run: r²SCAN) used 2.8 vCPU-minutes.", "Of these, the runs added for the analysis of the Fermi level (methods run: r²SCAN) used 2.9 vCPU-minutes.", "A calculation may also rest on runs that weren't added for it."]}}